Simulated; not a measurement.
{"formula": "Mg3HgS4", "space_group": "Pmn2_1", "property": "point defect", "of": {"defect": "Hg vacancy"}, "method": {"name": "r²SCAN supercell at one k-point, searched from several starting structures in PBEsol, corrected for its size, and set against HSE06's band edges", "program": "VASP 6.6.1, with our DFT code for the band edges and the permittivity, and pydefect 0.10.1 for the correction", "known_error": "This sort of defect wasn't checked systematically, but donors' levels deeper than 0.1 eV were 0.4 eV from measured ones on average, and anion vacancies' 0.6 eV; formation energies were 0.5 eV off for Schottky and Frenkel pairs, nearly all in halides, and a like calculation of neutral oxygen vacancies was 0.8 eV off."}, "notes": ["Charges from +4 to −2 were calculated, in a supercell of 48 atoms whose images lie 9.6 Å apart. There, at one mean-value k-point, away from Γ, VASP relaxed 47 defect structures with PBEsol, and then, with r²SCAN, the best at each charge that the defect held. A relaxation stops, often at its first step in the second functional, once it is predicted to gain under 4 meV more in the first or 8 meV in the second, and that gain is counted. One that runs out of steps may have up to 50 meV left. The size correction (after Kumagai and Oba) uses a static permittivity of 8.0 to 8.7 by axis.", "The remaining notes are on the crystal's structure and ground state.", "The gap in r²SCAN is typically 20 to 30% too narrow, by our tests."], "caution": "Some of these results are doubtful; see the notes after them.", "structure": {"cell": {"a": 8.114, "b": 7.025, "c": 6.585}, "sites": [["Mg", "2a", 0, 0.1684, 0], ["Mg", "4b", 0.2501, 0.6662, 0.0005], ["Hg", "2a", 0, 0.8333, 0.4975], ["S", "2a", 0, 0.1791, 0.6277], ["S", "2a", 0, 0.8351, 0.1064], ["S", "4b", 0.2413, 0.3389, 0.1282]], "relaxed_in": "r²SCAN", "starting_structure": "a calculated one from the Alexandria database"}, "values": {"stable_charges": null, "transition_levels": null, "formation_energy_with_fermi_level_at_valence_band_top_eV": null, "formation_energy_with_fermi_level_in_mid_gap_eV": null}, "ground_state": {"method": "r²SCAN", "program": "our DFT code", "energy_above_hull_meV_per_atom": 29, "magnetic_order": "none"}, "notes_on_the_results": {"notes": ["The band edges are HSE06's, by our DFT code, 3.2 eV apart. Aligned by the mean electrostatic potential, HSE06's valence-band top lies 0.41 eV below r²SCAN's, and its conduction-band bottom 0.14 eV above r²SCAN's, whose gap is 2.67 eV with the supercell's settings. These values leave out spin–orbit coupling, which hardly changes the ground state's gap. Unless it is said below, a deep level stays put while those edges move, so its depth changes by that edge's shift.", "The defect's levels aren't settled, since at a charge of +4, +2 and 0 the whole cell rearranged. Started from the same rearrangement, the perfect supercell gains nothing that matters in PBEsol, so the rearrangement is the defect's own, and reaches too far for this cell.", "The study goes on without counting those runs of the defect, so none of the numbers below is settled. As the Fermi level rises through the gap, the defect's charge goes from +3 to +2, then −1, then −2. (+3/+2) lies 0.36 eV above the valence-band top and 2.86 eV below the conduction-band bottom. (+2/−1) isn't settled: it comes out 0.78 eV above the valence-band top and 2.44 eV below the conduction-band bottom, but would move towards the trapped hole's level by as much as that one is too deep, divided by its change of charge. The crossing (+2/−2) doesn't depend on that, and lies 1.05 eV above the valence-band top. (−1/−2) lies 1.86 eV above the valence-band top and 1.36 eV below the conduction-band bottom: its hole traps itself on a single S (one with 3 Mg neighbours). That comes from the closed shell's own orbital, counted from the band edge, which avoids the self-interaction that spreads such a carrier. This level moves with that edge, so HSE06's shift is no part of its depth.", "At a charge of −2, its 4 nearest S (at first 2.57 Å away) move about 0.05 Å inwards. At a charge of +2, one S atom nearby moves 3.2 Å, into the empty site, and then has 3 S at 2.30 to 2.47 Å. At a charge of +3, with one unpaired electron and 82% of the atoms' spin on two S, one S atom nearby moves 2.8 Å, into the empty site, and then has 2 S at 2.08 Å. At a charge of −1 the defect has the trapped hole. 84% of its orbital is on one S. The S's 3 bonds to Mg, of 2.37 Å, lengthen by 0.14 Å. The S moves 0.23 Å relative to those neighbours.", "Formation energy, not settled: 2.23 eV with the Fermi level in mid-gap (1.14 eV at the valence-band top and −0.74 eV at the conduction-band bottom), under the conditions of growth that favour the defect most, with a chemical potential, counted from the element at 0 K, of −0.48 eV for Hg, in equilibrium with elemental S and solid HgS from the Materials Project. Under the conditions that favour it least, it costs 0.48 eV more. Where the energy is below zero, the defect would form until it had moved the Fermi level. These energies put the crystal 29 meV per atom above its competing phases of other formulas, which is within the functional's error, so it is taken as level with them, which narrows the chemical potentials' range or fixes them.", "At a charge of −1 the defect can capture an electron from the conduction-band bottom, which frees 1.36 eV. Its luminescence isn't settled, since its levels aren't, so these numbers are only for information. The atoms then move, by 2.9 amu^½ Å in mass-weighted distance, and give 0.54 eV to phonons, so the emission peaks at 0.82 eV. Of that relaxation, 0.11 eV is the correction for the cell's size, mostly for the ions' polarisation beyond it. The motion and its forces are only those within the cell. By the forces that set off that motion, the phonons' mean energy is 36 meV, and so the Huang–Rhys factor is 15. That makes the band 0.33 eV wide at half its height in the cold, and 0.42 eV at 300 K. The two states' parabolas cross 0.31 eV up, which is the classical barrier to capture without light. Any error in HSE06's gap passes into these energies.", "At a charge of +4, +3, +2 and 0 at least one starting structure didn't settle, or rearranged the whole cell, and is left out. At a charge of 0 or above, the vacancy's holes can bond the anions around it in many ways. So further starting structures brought those anions together, or moved one towards the empty site. The most promising new structures, if any, were also relaxed in r²SCAN, and count where it finds them clearly lower. A still lower one isn't ruled out.", "These further numbers aren't settled. States at a charge of +4, +2 and 0 aren't counted, since the whole cell rearranged. If they are counted, then by r²SCAN's own states, at +4, +3, +2, +1, 0, −1 and −2, without the trapped one, (+4/+2) lies 0.07 eV above the valence-band top, (+2/0) lies 1.07 eV above the valence-band top and (0/−1) lies 1.17 eV above the valence-band top.", "At a charge of +2 it has in effect become S on Hg's site beside a vacancy of S. No barrier to that change was calculated, so a plain vacancy may persist, with other levels. Only the nearest neighbours are listed, so longer bonds may be left out."]}, "run_times": {"this_property": ["Our DFT code, r²SCAN single point (16 atoms, 36 k-points): 15 s on 4 vCPUs (AMD EPYC).", "Our DFT code, HSE06 single point (16 atoms, 36 k-points): 96 s on 16 vCPUs (AMD EPYC).", "Our DFT code, r²SCAN single point with band energies (16 atoms, 54 k-points, bands at 4 k-points): 17 s on 4 vCPUs (AMD EPYC).", "Our DFT code, r²SCAN DFPT Γ-point phonons, permittivity and Born charges with their ground state (16 atoms, 48 k-points, further k-points of its own for the field's response): 66 s on 16 vCPUs (AMD EPYC).", "pydefect, finite-size charge corrections, 52 runs: 2 to 4 s each on 4 vCPUs, summing to 2.1 min.", "Its runs, timed or not, include those on the perfect crystal, and any on an element, but not those behind its hull of competing phases."]}}